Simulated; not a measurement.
{"formula": "C15H24N2O4", "space_group": "P1", "property": "Bader charges", "method": {"name": "r²SCAN+rVV10, with Bader's analysis of the density", "program": "our DFT code", "known_error": "In our tests on over 100 crystals, our DFT code's and VASP's mean charges of an element differed by 0.01 e in the median, and by about 0.3 e at most, in perchlorates, where our DFT code's match a calculation with all the electrons."}, "notes": ["Sites are numbered by element in the order of the structure's list, and are given only where an element's atoms differ by 0.05 e or more.", "A Bader charge is not an oxidation state: in a salt it's usually smaller, and in an alloy it also counts how the atoms share the space.", "Our own script averages the atoms' charges, and gives any maximum of the density on a bond between two like atoms of a non-metal or metalloid to those atoms.", "The remaining notes are on the crystal's structure and ground state.", "In a crystal of molecules, the gap in r²SCAN+rVV10 was typically 35 to 45% narrower than by G₀W₀ in our tests."], "caution": "The crystal's structure or ground state is in some doubt; see the notes after the results.", "structure": {"cell": {"a": 5.097, "b": 5.411, "c": 13.987, "alpha": 86.77, "beta": 81.59, "gamma": 70.17}, "sites": [["C", "1a", 0, 0, 0], ["C", "1a", -0.0895, 0.517, 0.7204], ["C", "1a", -0.0625, 0.6435, 0.6213], ["C", "1a", 0.0676, 0.2953, 0.1187], ["C", "1a", 0.4405, 0.9683, 0.6366], ["C", "1a", 0.5417, 0.3941, 0.9417], ["C", "1a", 0.6327, 0.1486, 0.8987], ["C", "1a", 0.6781, 0.4419, 0.0141], ["C", "1a", 0.6597, 0.7404, 0.579], ["C", "1a", 0.7087, 0.8125, 0.4713], ["C", "1a", 0.7145, 0.0934, 0.4557], ["C", "1a", 0.863, 0.9511, 0.9281], ["C", "1a", 0.9105, 0.2452, 0.0436], ["C", "1a", 0.9305, 0.9824, 0.2429], ["C", "1a", 0.9467, 0.2594, 0.2235], ["H", "1a", 0.0109, 0.8098, 0.6255], ["H", "1a", 0.0701, 0.497, 0.112], ["H", "1a", 0.095, 0.501, 0.5716], ["H", "1a", 0.0821, 0.2697, 0.3572], ["H", "1a", 0.1807, 0.8475, 0.023], ["H", "1a", 0.1363, 0.5034, 0.2771], ["H", "1a", 0.1102, 0.4524, 0.7501], ["H", "1a", 0.2865, 0.1636, 0.1075], ["H", "1a", 0.3439, 0.1835, 0.2651], ["H", "1a", 0.2557, 1.0591, 0.6], ["H", "1a", 0.2878, 0.9023, 0.4458], ["H", "1a", 0.3645, 0.5489, 0.9178], ["H", "1a", 0.3692, 0.9039, 0.708], ["H", "1a", 0.493, 0.5814, 0.4262], ["H", "1a", 0.5249, 0.1123, 0.8425], ["H", "1a", 0.5269, 0.82, 0.3473], ["H", "1a", 0.5306, 0.1209, 0.6464], ["H", "1a", 0.6085, 0.6337, 0.0476], ["H", "1a", 0.5807, 0.5746, 0.5809], ["H", "1a", 0.7381, 0.4058, 0.2411], ["H", "1a", 0.7539, 0.6517, 0.7723], ["H", "1a", 0.8472, 0.3443, 0.7168], ["H", "1a", 0.9342, 0.7589, 0.8953], ["H", "1a", 0.9102, 0.6764, 0.4388], ["O", "1a", 0.1512, 0.8076, 0.2634], ["O", "1a", 0.4978, 0.2655, 0.4317], ["O", "1a", 0.7015, 0.9495, 0.2359], ["O", "1a", 0.9369, 0.1321, 0.4691], ["N", "1a", 0.1386, 0.3071, 0.2852], ["N", "1a", 0.4885, 0.7775, 0.4199]], "relaxed_in": "r²SCAN+rVV10", "starting_structure": "a measured one from the Crystallography Open Database"}, "values": {"mean_charges_e": {"C": 0.26, "H": 0.15, "O": -1.28, "N": -1.18}, "charges_of_unlike_sites_e": {"C1": -0.04, "C2": -0.01, "C3": 0.03, "C4": 0.02, "C5": -0.03, "C6": -0.04, "C7": -0.04, "C8": -0.05, "C9": 0.06, "C10": 0.3, "C11": 1.75, "C12": -0.05, "C13": -0.01, "C14": 1.75, "C15": 0.31, "H1": 0.01, "H2": 0.04, "H3": 0.02, "H4": 0.5, "H5": 0.04, "H6": 0.53, "H7": 0.0, "H8": 0.04, "H9": 0.51, "H10": 0.03, "H11": 0.51, "H12": 0.04, "H13": 0.0, "H14": 0.52, "H15": 0.04, "H16": 0.5, "H17": 0.0, "H18": 0.05, "H19": 0.01, "H20": 0.07, "H21": 0.0, "H22": 0.0, "H23": 0.04, "H24": 0.05}, "mean_basin_volumes_Å3": {"C": 8.8, "H": 5.6, "O": 16.3, "N": 12.1}}, "ground_state": {"method": "r²SCAN+rVV10", "program": "our DFT code", "energy_above_hull_meV_per_atom": 94, "magnetic_order": "none"}, "notes_on_the_results": {"notes": ["The remaining notes are on the crystal's structure and ground state.", "The crystal's relaxation moved far from the starting structure.", "Its volume ends 7% smaller than in the measured structure from which it began. The calculation leaves out thermal and zero-point expansion."]}, "run_times": {"this_property": ["Our DFT code, r²SCAN+rVV10 single point with Bader charges (45 atoms, 140 k-points): 26 s on 16 vCPUs (AMD EPYC)."]}}